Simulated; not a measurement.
{"formula": "BaInGaF6", "space_group": "P3m1", "property": "point defect", "of": {"defect": "Ga vacancy"}, "method": {"name": "r²SCAN supercell at one k-point, searched from several starting structures in PBEsol, corrected for its size, and set against HSE06's band edges", "program": "VASP 6.6.1, with our DFT code for the band edges and the permittivity, and pydefect 0.10.1 for the correction"}, "notes": ["Charges from +1 to −3 were calculated, in a supercell of 54 atoms whose images lie 9.9 Å apart. There, at one mean-value k-point, away from Γ, VASP relaxed 20 defect structures with PBEsol, and then, with r²SCAN, the best at each charge that the defect held. A relaxation stops, often at its first step in the second functional, once it is predicted to gain under 4 meV more in the first or 8 meV in the second, and that gain is counted. One that runs out of steps may have up to 50 meV left. The size correction (after Kumagai and Oba) uses a static permittivity of 19 to 29 by axis.", "Only the nearest neighbours are listed, so longer bonds may be left out.", "The remaining notes are on the crystal's structure and ground state.", "The gap of a halide in r²SCAN is typically 25 to 35% too narrow, by our tests."], "caution": "Some of these results are doubtful; see the notes after them.", "structure": {"cell": {"a": 5.736, "c": 4.709}, "sites": [["Ba", "1a", 0, 0, 0], ["In", "1b", "1/3", "2/3", 0.4682], ["Ga", "1c", "2/3", "1/3", 0.6732], ["F", "3d", 0.5093, 0.4907, 0.9032], ["F", "3d", 0.8302, 0.1698, 0.4653]], "relaxed_in": "r²SCAN", "starting_structure": "a calculated one from the Alexandria database"}, "values": {"stable_charges": null, "transition_levels": null, "formation_energy_with_fermi_level_at_valence_band_top_eV": null, "formation_energy_with_fermi_level_in_mid_gap_eV": null}, "ground_state": {"method": "r²SCAN", "program": "our DFT code", "energy_above_hull_meV_per_atom": 43, "magnetic_order": "none"}, "notes_on_the_results": {"notes": ["The band edges are HSE06's, by our DFT code, 4.8 eV apart. Aligned by the mean electrostatic potential, HSE06's valence-band top lies 0.38 eV below r²SCAN's, and its conduction-band bottom 0.28 eV above r²SCAN's, whose gap is 4.15 eV with the supercell's settings. Unless it is said below, a deep level stays put while those edges move, so its depth changes by that edge's shift.", "The defect's levels aren't settled, since at a charge of +1, 0 and −1 the whole cell rearranged. Started from the same rearrangement, the perfect supercell gains nothing that matters in PBEsol, so the rearrangement is the defect's own, and reaches too far for this cell.", "The study goes on without counting those runs of the defect, so none of the numbers below is settled. That leaves no calculated state at a charge of +1 and 0, though one there may be stable. It may lie far lower, so any formation energy below may be far too high, and any charge beyond those that were calculated is a guess. As the Fermi level rises through the gap, the defect's charge goes from 0 to −1, then −2, then −3. (0/−1) isn't settled: at a charge of 0, a state that holds its hole may be missing. (−1/−2) lies 1.48 eV above the valence-band top and 3.33 eV below the conduction-band bottom. (−2/−3) lies 1.62 eV above the valence-band top and 3.19 eV below the conduction-band bottom. It isn't known whether the defect can turn positive.", "At a charge of −3, its 6 nearest F (at first 1.90 Å away) move about 0.3 Å outwards. At a charge of −2, with one unpaired electron and 59% of the atoms' spin on one In, its 6 nearest F (at first 1.90 Å away) move about 0.25 Å outwards. At a charge of −1, one In atom nearby moves 1.0 Å towards the site, and then has 6 F at 2.05 to 2.20 Å, while 2 other In atoms move 0.6 Å towards the site.", "Formation energy, not settled: −0.08 eV with the Fermi level in mid-gap (3.99 eV or less at the valence-band top and −7.30 eV at the conduction-band bottom), under the conditions of growth that favour the defect most, with a chemical potential, counted from the element at 0 K, of −0.51 eV for Ga, in equilibrium with elemental In, solid InF₂ from Alexandria, solid BaGaF₅ from the Materials Project and solid BaIn₂F₈ from Alexandria. Under the conditions that favour it least, it costs 0.12 eV more. Where the energy is below zero, the defect would form until it had moved the Fermi level. These energies put the crystal 43 meV per atom above its competing phases of other formulas, so it is taken as level with them, which narrows the chemical potentials' range or fixes them.", "At a charge of −2 the defect can capture an electron from the conduction-band bottom, which frees 3.19 eV. Its luminescence isn't settled, since its levels aren't, so these numbers are only for information. The atoms then move, by 4.8 amu^½ Å in mass-weighted distance, and give 1.35 eV to phonons, so the emission peaks at 1.84 eV. Of that relaxation, 0.52 eV is the correction for the cell's size, mostly for the ions' polarisation beyond it. The motion and its forces are only those within the cell. By the forces that set off that motion, the phonons' mean energy is 42 meV, and so the Huang–Rhys factor is 32. That makes the band 0.56 eV wide at half its height in the cold, and 0.68 eV at 300 K. The two states' parabolas cross 0.63 eV up, which is the classical barrier to capture without light. Any error in HSE06's gap passes into these energies.", "At a charge of +1, 0 and −1 at least one starting structure didn't settle, or rearranged the whole cell, and is left out. At a charge of −1 or above, the vacancy's holes can bond the anions around it in many ways. So further starting structures brought those anions together, or moved one towards the empty site. The most promising new structures, if any, were also relaxed in r²SCAN, and count where it finds them clearly lower. A still lower one isn't ruled out.", "These further numbers aren't settled. States at a charge of +1, 0 and −1 aren't counted, since the whole cell rearranged. If they are counted, then by r²SCAN's own states, at +1, 0, −1, −2 and −3, the metastable (0/−1) lies 1.51 eV above the valence-band top, (+1/−1) lies 1.54 eV above the valence-band top, (−1/−3) lies 1.66 eV above the valence-band top and the uncounted state at a charge of 0 misses being stable by 0.03 eV."], "on_the_method": {"known_error": "This sort of defect wasn't checked systematically, but donors' levels deeper than 0.1 eV were 0.4 eV from measured ones on average, and anion vacancies' 0.6 eV; formation energies were 0.5 eV off for Schottky and Frenkel pairs, nearly all in halides, and a like calculation of neutral oxygen vacancies was 0.8 eV off."}}, "run_times": {"this_property": ["Our DFT code, r²SCAN single point (9 atoms, 80 k-points): 8 s on 4 vCPUs (Intel Xeon).", "Our DFT code, HSE06 single point (9 atoms, 48 k-points): 15 s on 16 vCPUs (Intel Xeon).", "Our DFT code, r²SCAN single point with band energies (9 atoms, 150 k-points, bands at 4 k-points): 9 s on 4 vCPUs (Intel Xeon).", "Our DFT code, r²SCAN DFPT Γ-point phonons, permittivity and Born charges with their ground state (9 atoms, 80 k-points, further k-points of its own for the field's response): 34 s on 16 vCPUs (Intel Xeon).", "pydefect, finite-size charge corrections, 29 runs: 2 to 3 s each on 4 vCPUs (AMD EPYC), summing to 62 s.", "Its runs, timed or not, include those on the perfect crystal, and any on an element, but not those behind its hull of competing phases."]}}